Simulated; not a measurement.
{"formula": "La2LuSi2", "space_group": "P4/mbm", "property": "electric field gradients and quadrupole couplings", "method": {"name": "r²SCAN", "program": "dft", "known_error": "In our tests on 74 crystals, 83 quadrupole couplings of various elements lay typically 10% from the measured ones, and within 25% four times in five, though small ones can be far off."}, "notes": ["The gradients are for atoms at rest. Vzz is the tensor's principal value of largest size. A coupling is the size of eQVzz/h, for the isotope's tabulated quadrupole moment Q (Stone, IAEA, INDC(NDS)-0833, 2021).", "Spin–orbit coupling is left out, which can move the gradients at and beside Lu. In our tests it moved some heavy elements' by next to nothing, and Bi's in Bi₂Se₃ by over half."], "caution": "Some of these results are doubtful; see the notes after them.", "values": {"sites": {"La": {"Vzz_1e21_V_per_m2": 10.6, "asymmetry": 0.07, "Vzz_axis": "at right angles to c", "isotope": "139La", "quadrupole_coupling_size_MHz": 52.7, "highest_NQR_line_MHz": 11.3}, "Lu": {"Vzz_1e21_V_per_m2": 15.1, "asymmetry": 0.0, "isotope": "175Lu", "quadrupole_coupling_size_MHz": 1278, "highest_NQR_line_MHz": 274}, "Si": {"Vzz_1e21_V_per_m2": 2.56, "asymmetry": 0.35}}}, "structure": {"cell": {"a": 7.589, "c": 4.573}, "sites": [["La", "4g", 0.1772, 0.6772, 0], ["Lu", "2b", 0, 0, 0.5], ["Si", "4h", 0.3851, 0.8851, 0.5]], "relaxed_in": "r²SCAN", "starting_structure": "a guess, made by putting other elements into a known structure and scaling its cell"}, "ground_state": {"method": "r²SCAN", "program": "dft", "energy_above_hull_meV_per_atom": 0, "magnetic_order": "none"}, "notes_on_the_results": {"notes": ["Among the atoms of La, Vzz lies along 2 different directions.", "At Lu and Si, a coarser mesh of k-points may change the gradient by up to a quarter, or by 0.04 × 10²¹ V/m² where it is small."]}, "run_times": {"this_property": ["r²SCAN single point with electric field gradients (10 atoms, 1,536 k-points): 10 s on 16 vCPUs (AMD EPYC).", "r²SCAN single point with electric field gradients (10 atoms, 686 k-points): 24 s on 4 vCPUs (Intel Xeon).", "Together these used 4.3 vCPU-minutes."]}}